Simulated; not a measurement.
{"formula": "TlNiRu2O8", "space_group": "C2/m", "property": "Mössbauer parameters", "of": {"nucleus": "99Ru"}, "method": {"name": "r²SCAN", "program": "dft", "known_error": "In our tests its isomer shifts missed 11 measured ones by 0.06 mm/s on average, of a range of 1.9."}, "notes": ["The parameters are for atoms at rest. Velocities are for the γ ray of 89.4 keV. They are calculated without the U, on the structure and in the magnetic order that r²SCAN+U gave. The coupling is eQVzz, for the excited level's tabulated quadrupole moment Q of +231 mb (Stone, IAEA, INDC(NDS)-0833, 2021).", "The hyperfine field rests on the calculated magnetic order, leaves out its orbital and dipolar parts, which can be as large, and isn't given as a value. In our tests on two oxides, with parallel spins, it was 0.9 and 2.9 times the measured one.", "The isomer shift is against Ru metal, from the density at the nucleus by a straight line that is fitted to the measured shifts of 11 sites. Four of those are complex ions, which we calculated in salts of our own choice. We haven't compared this nucleus's calculated couplings with measured ones.", "Spin–orbit coupling is left out, which can move the gradients at and beside Tl. In our tests it moved some heavy elements' by next to nothing, and Bi's in Bi₂Se₃ by over half.", "The gradients are those of the magnetic state, whose order, uneven filling of the orbitals or slight distortion can give a site a gradient or an asymmetry that the structure's symmetry forbids.", "The gradient at Ru depends on how its open d shell is filled, which spin–orbit coupling, left out here, can change. In our tests on four salts of Fe with nearly degenerate d orbitals, the splittings were mostly 1.6 to 3 times too large.", "The remaining notes are on the crystal's structure and ground state.", "The magnetic orders were compared without spin–orbit coupling, which is strong on Ru, and can change which is lowest.", "r²SCAN+U can choose the wrong magnetic order, or give one to a crystal that really has none."], "caution": "The crystal's structure or ground state is in some doubt; see the notes after the results.", "structure": {"cell": {"a": 8.34, "b": 5.746, "c": 7.819, "beta": 97.15}, "sites": [["Tl", "2a", 0, 0, 0], ["Ni", "2c", 0, 0, 0.5], ["Ru", "4i", 0.3884, 0, 0.7043], ["O", "4i", 0.2388, 0, 0.526], ["O", "4i", 0.3171, 0, 0.9025], ["O", "8j", -0.0026, 0.2446, 0.3103]], "relaxed_in": "r²SCAN+U (U = 2.4 eV on Ni)", "starting_structure": "a calculated one from the Alexandria database"}, "values": {"sites": {"Ru": {"isomer_shift_mm_per_s": 0.53, "quadrupole_coupling_mm_per_s": -0.26, "Vzz_1e21_V_per_m2": -3.37, "asymmetry": 0.48, "Vzz_axis": "at 89° to its shortest bond (to O)", "contact_hyperfine_field_T": null}}}, "ground_state": {"method": "r²SCAN+U", "program": "dft", "energy_above_hull_meV_per_atom": 115, "magnetic_order": "ferrimagnetic"}, "notes_on_the_results": {"notes": ["At Ru the calculation gives a contact hyperfine field of −23.5 T, counted as positive along the crystal's net spin moment.", "By Löwdin's projections, Ru's d orbitals hold 5.92 electrons, and dxy + dx²−y² − (dxz + dyz)/2 − dz² is −0.12, with z along the axis of Vzz. These counts move charge from anions to cations, so they compare only between sites with like neighbours, and to about 0.03 electron. A positive imbalance makes Vzz more positive, but uneven p orbitals, which aren't counted, often outweigh it.", "The remaining notes are on the crystal's structure and ground state.", "The electrons with a U may settle in several states, and this is the lowest that a search found in this cell.", "The crystal comes out as a metal with its U, which suits insulators: a U favours moments, and an order of charges or orbitals that would open a gap can be missed."]}, "run_times": {"this_property": ["r²SCAN single point (12 atoms, 48 k-points, spin-polarised): 41 s on 4 vCPUs (Intel Xeon).", "r²SCAN single point, 2 runs (12 atoms, 500 k-points, spin-polarised): 29 s to 1.7 min each on 16 vCPUs.", "r²SCAN single point with electric field gradients, 2 runs (12 atoms, spin-polarised): 39 s (1,024 k-points) and 80 s (500 k-points) on 16 vCPUs.", "Together these used 69 vCPU-minutes."]}}